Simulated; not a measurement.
{"formula": "TiMn2AlC2", "space_group": "P6_3/mmc", "property": "magnetic moments under pressure", "method": {"name": "r²SCAN, from cells of slightly less and more volume with the shape and atoms relaxed, at 0 K", "program": "dft", "known_error": "In our tests of r²SCAN on three strongly magnetic metals, the net moment's fall with pressure was within 12% of the measured one in two of them, but three times too small in YFe₂, and in 29 crystals whose d ln m/d ln V was 1 or more, another meta-GGA found no magnetic order in half, and typically differed by a factor of two in the rest."}, "notes": ["r²SCAN can give V, Cr or Mn moments that are too large, or that the real metal lacks, and may then make it far too soft. In one test, on ten metals in which a third or more of the atoms were of those elements and had at least 1 μB, three bulk moduli were 24 to 43% below the measured ones, and the rest within 18%.", "The remaining notes are on the crystal's structure and ground state.", "r²SCAN can give a metal moments that are too large, or that the real one lacks, and can choose the wrong order."], "values": {"log_moment_slope_with_log_volume": 1.28, "hydrostatic_bulk_modulus_GPa": 179}, "structure": {"cell": {"a": 2.93, "c": 17.662}, "sites": [["Ti", "2a", 0, 0, 0], ["Mn", "4f", "1/3", "2/3", 0.1305], ["Al", "2b", 0, 0, 0.25], ["C", "4f", "1/3", "2/3", 0.5762]], "relaxed_in": "r²SCAN", "starting_structure": "a calculated one, made by putting other elements into a structure from the Materials Project or the Crystallography Open Database and relaxing it with the learned potential PET-OMat"}, "ground_state": {"method": "r²SCAN", "program": "dft", "energy_above_hull_meV_per_atom": 7, "magnetic_order": "antiferromagnetic"}, "notes_on_the_results": {"notes": ["With 2% less and more volume (steps of 0.02 in ln V), and the shape and atoms relaxed, in the same magnetic order, the pressure changes by +3.78 and −3.38 GPa, which is a bulk modulus of 179 GPa. Each 1% of volume changes a by 0.34% and c by 0.32%.", "The integral of the spin density's size, which is 0.91 μB per atom, changes by −2.47% when squeezed and by +2.67% when stretched, so d ln m/d ln V is 1.28."]}, "run_times": {"this_property": ["r²SCAN relaxation in a fixed cell, 7 runs (12 atoms, 867 k-points, spin-polarised): from 19 s (3 steps) to 28 s (4 steps) on 16 vCPUs (AMD EPYC), summing to 2.6 min."]}}